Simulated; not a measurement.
{"material": "amorphous Al₅₅B₄₅ oxynitride with 21% N", "family": "silicate glasses and oxynitrides", "design": {"base": "B", "second": "Al", "second_percent": 55, "third": null, "third_percent": 0, "fourth": null, "fourth_percent": 0, "nitrogen": 21}, "nominal_atomic_percent": {"Al": 23.33, "B": 19.09, "N": 12.09, "O": 45.49}, "method": "The learned potential PET-MAD-S 1.6 cooled 6 melts of about 99 atoms (starting temperature 3400 to 3700 K) at 92 to 100 K/ps, with its pressure corrected to DFT's, to 45% of their starting temperature, and then to 300 K in a few ps. r²SCAN+rVV10 then relaxed each glass's atoms and volume at 0 K. Springs kept the hot anions from pairing. So fast a quench leaves more disorder than a real glass has, and the composition may really crystallise or unmix. VASP then calculated the cells in r²SCAN+rVV10 at one k-point, without spin. A cell counts as relaxed if no force is over 0.15 eV/Å. A learned potential proposes how the ions follow a strain or a field, and directions in which it slides are pinned. That can leave one cell's modulus a fifth too high. The moduli are Voigt's averages, an upper bound. Neighbours are counted within 1.32 times the cation's usual distance to its three nearest anions, and their means are over the cations. The mean bond length averages each kind of bond's median. The formation energy is from the elements' crystals and molecules, whose runs had their own cutoff and k-meshes, with no correction. The electrons' responses are plain r²SCAN's. The spectrum is of independent electrons on a finer mesh, with the empty bands raised by HSE06's shift. Tauc's line is fitted where α is 30,000 to 200,000 per cm, and no gap is given where it ends well below the cells' lowest transitions. The index is at 633 nm, from ε∞ in a finite field, with that spectrum's dispersion.", "check_against_measurements": {"summary": "Against measurements on dense films and bulk glasses of oxides and oxynitrides, this method's mean error, and its root-mean-square error in a change, were: density 1% low and 5% (45 cases); Young's modulus 18% low and 21% (29 cases); index 1% high and 3% (34 cases); dielectric constant κ 3% low and 37% (76 cases); Tauc gap 13% low and 23% (31 cases, and 1 with no value). Over amorphous materials of all sorts, they were 1% high and 2% for 50 bond lengths, and 1% high and 13% for 53 coordination numbers. No formation energy or thermal conductivity was compared.", "properties": {"density": {"bar": "met", "least_change_taken_as_resolved": "12%"}, "Young's modulus": {"bar": "missed, with an error in a change of 21% (23% among films), against a bar of 11% and 64% for predicting no change", "least_change_taken_as_resolved": "26%"}, "refractive index": {"bar": "missed, with an error in a change of 4.1% among films, against a bar of 3.5% and 19% for predicting no change", "least_change_taken_as_resolved": "7%"}, "dielectric constant κ": {"bar": "missed, with an error in a change of 37% (45% among films), against a bar of 15% and 90% for predicting no change", "least_change_taken_as_resolved": "57%"}, "Tauc gap": {"bar": "missed, with an error in a change of 23%, against a bar of 9% and 39% for predicting no change", "least_change_taken_as_resolved": "26%"}, "mean bond length": {"bar": "missed, with an error in a change of 2.7% among films, against a bar of 2% and 22% for predicting no change", "least_change_taken_as_resolved": "4%"}, "mean coordination number": {"bar": "missed, with an error in a change of 13% (15% among films), against a bar of 10% and 69% for predicting no change", "least_change_taken_as_resolved": "17%"}}}, "density_g_per_cm3": {"mean": 2.708, "standard_error": 0.047, "cells": 6}, "youngs_modulus_gpa": {"mean": 123.756, "standard_error": 5.457, "cells": 5}, "refractive_index": {"mean": 1.691, "standard_error": 0.014, "cells": 4}, "static_dielectric_constant": {"mean": 6.99, "standard_error": 0.226, "cells": 4}, "tauc_gap_ev": {"mean": 5.407, "standard_error": 0.136, "cells": 4}, "mean_coordination": {"mean": 3.853, "standard_error": 0.023, "cells": 6}, "mean_bond_length_angstrom": {"mean": 1.679, "standard_error": 0.005, "cells": 6}, "formation_energy_ev_per_atom": {"mean": -2.479, "standard_error": 0.006, "cells": 6}, "reuss_lower_bound_on_youngs_modulus_gpa": 112.784, "neighbours": {"Al": {"N": {"number": 0.891, "median_distance_angstrom": 1.872}, "O": {"number": 3.623, "median_distance_angstrom": 1.817}}, "B": {"N": {"number": 1.0, "median_distance_angstrom": 1.438}, "O": {"number": 2.053, "median_distance_angstrom": 1.398}}, "N": {"Al": {"number": 1.708, "median_distance_angstrom": 1.872}, "B": {"number": 1.583, "median_distance_angstrom": 1.438}}, "O": {"Al": {"number": 1.852, "median_distance_angstrom": 1.817}, "B": {"number": 0.867, "median_distance_angstrom": 1.398}}}, "spectrum": {"note": "Near and below the gap it includes the defect states that so fast a quench leaves.", "photon_energy_ev": [4.4, 4.9, 5.4, 5.9, 6.4, 6.9, 7.4, 7.9, 8.4], "epsilon_2": [0.001, 0.005, 0.036, 0.11, 0.353, 0.598, 0.887, 1.273, 1.777]}, "notes_on_the_results": {"remarks": ["Cell 3 gave no elastic constants. They came out unstable, which this method's noise can cause.", "HSE06's highest filled and lowest empty levels at Γ, which may be a defect's, lie 5.22, 4.84, 4.34, 5.48 eV apart in the cells. It puts the six levels on each side of the gap 0.97 eV further apart, on average, than r²SCAN does.", "Tauc's line is fitted to the cells' mean r²SCAN spectrum of independent electrons, raised by that much, where α is 30,000 to 200,000 cm⁻¹. α first reaches 10,000 cm⁻¹ at 5.60 eV and 100,000 cm⁻¹ at 6.90 eV.", "The cells' own indices are 1.680, 1.657, 1.722, 1.702, and those cells' mean density is 2.671 g/cm³."]}, "run_times": ["melt and quench on the learned potential PET-MAD-S 1.6 (with VASP's single points, to correct its pressure), 6 runs (99 atoms): 3,147 to 8,030 s each on 4 vCPUs (AMD EPYC, Intel Xeon).", "r²SCAN+rVV10 relaxation in VASP, 6 runs (99 atoms): 246 to 1,163 s each on 16 vCPUs (AMD EPYC).", "r²SCAN response to a field in VASP, 4 runs (99 atoms): 696 to 926 s each on 16 vCPUs (AMD EPYC).", "r²SCAN+rVV10 force constants in VASP, 4 runs (99 atoms): 444 to 680 s each on 16 vCPUs (AMD EPYC).", "r²SCAN+rVV10 elastic constants in VASP, 5 runs (99 atoms): 551 to 882 s each on 16 vCPUs (AMD EPYC, Intel Xeon).", "HSE06 levels in VASP, 4 runs (99 atoms): 90 to 156 s each on 16 vCPUs (AMD EPYC).", "r²SCAN optical spectrum in VASP, 4 runs (99 atoms): 319 to 398 s each on 16 vCPUs (AMD EPYC).", "r²SCAN+rVV10 elastic constants in VASP, with no result: 574 s on 16 vCPUs (AMD EPYC).", "r²SCAN response to a field in VASP (again, by damped steps, as the Born charges had missed their sum rule) (99 atoms): 897 s on 16 vCPUs (AMD EPYC)."]}